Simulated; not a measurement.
{"formula": "C3H4FeO5", "space_group": "Pc", "property": "magnetic ordering temperature, exchange couplings and magnons", "method": {"name": "r²SCAN+U+rVV10 (U = 2.5 eV on Fe) fit to collinear orders' energies, with a classical Monte Carlo", "program": "The DFT code and UppASD 6.0.2", "known_error": "On oxides and fluorides with a U it was mostly too low, and came within a quarter of the measured ordering temperature for 7 of 9 in our first test but only 1 of 11 in a second, where it gave 0.1 to 2 times the measured one, and it was far too high for a ferromagnetic iodide."}, "notes": ["These values belong to the calculated collinear order, which may well not be the real one, and another order would have others.", "The couplings are from the energies of collinear orders, with the relaxed crystal held. 14 runs were made, in cells of up to 104 atoms. The k-meshes have 8 to 16 points.", "The Curie–Weiss temperature is much rougher than an ordering temperature, and can have the wrong sign where couplings compete.", "A coupling's neighbours are the number of such pairs that an atom of its first site has, on average.", "With the same couplings, quantum spins S would have mean-field and Curie–Weiss temperatures (S + 1)/S times as large as these classical ones.", "With a U the couplings and magnons may still be too strong. Classical spins order too low, which can hide that in the temperature.", "An element's sites are numbered as they come in the structure.", "The remaining notes are on the crystal's structure and ground state.", "In our tests on oxides, the gap in r²SCAN with a U missed measured ones by 0.5 eV on average, and was about as often too wide as too narrow.", "r²SCAN+U+rVV10 can choose the wrong magnetic order, or give one to a crystal that really has none."], "caution": "Some of these results are doubtful; see the notes after them.", "structure": {"cell": {"a": 9.255, "b": 6.056, "c": 9.282, "beta": 98.91}, "sites": [["Fe", "2a", 0, 0.2462, 0], ["Fe", "2a", 0.2787, 0.255, 0.5441], ["H", "2a", 0.3795, 0.1034, 0.2084], ["H", "2a", 0.5874, 0.2163, 0.1384], ["H", "2a", 0.5636, -0.0119, 0.4986], ["H", "2a", 0.6116, 0.0703, 0.6832], ["H", "2a", 0.7034, 0.4501, 0.8776], ["H", "2a", 0.6483, 0.4284, 0.5352], ["H", "2a", 0.7327, 0.2623, 0.4141], ["H", "2a", 0.8855, 0.3983, 0.6329], ["C", "2a", 0.0531, 0.1056, 0.2996], ["C", "2a", 0.2269, 0.3943, 0.8279], ["C", "2a", 0.3605, 0.4718, 0.2956], ["C", "2a", 0.5496, 0.0492, 0.1102], ["C", "2a", 0.7302, 0.4262, 0.4626], ["C", "2a", 0.922, 0.0324, 0.725], ["O", "2a", 0.1025, 0.0686, 0.4328], ["O", "2a", 0.1025, 0.2429, 0.2203], ["O", "2a", 0.1765, 0.2589, 0.7326], ["O", "2a", 0.177, 0.4323, 0.9456], ["O", "2a", 0.3958, 0.0332, 0.1181], ["O", "2a", 0.4163, 0.4636, 0.6888], ["O", "2a", 0.4003, 0.3052, 0.373], ["O", "2a", 0.8699, 0.0251, 0.0985], ["O", "2a", 0.8794, 0.1956, 0.7917], ["O", "2a", 0.8718, 0.4808, 0.5418]], "relaxed_in": "r²SCAN+U+rVV10 (U = 2.5 eV on Fe)", "starting_structure": "a measured one from the Crystallography Open Database"}, "values": {"neel_temperature_K": 13, "mean_field_temperature_K": 32, "curie_weiss_temperature_K": -30, "model_keeps_the_order": true, "magnon_bandwidth_meV": 4.2, "fastest_magnon_speed_km_per_s": 2.3, "mean_spins_with_what_they_induce_μB": {"Fe1": 4.0, "Fe2": 4.0}, "chief_couplings": [{"pair": "Fe1–Fe2", "distance_Å": 3.96, "neighbours": 1, "spins": "opposed", "J_meV": -1.58}, {"pair": "Fe1–Fe2", "distance_Å": 3.96, "neighbours": 1, "spins": "opposed", "J_meV": -1.54}, {"pair": "Fe1–Fe2", "distance_Å": 5.29, "neighbours": 1, "spins": "parallel", "J_meV": 0.13}, {"pair": "Fe1–Fe2", "distance_Å": 5.3, "neighbours": 1, "spins": "parallel", "J_meV": 0.13}, {"pair": "Fe2–Fe2", "distance_Å": 5.51, "neighbours": 2, "spins": "opposed", "J_meV": -2.44}, {"pair": "Fe1–Fe1", "distance_Å": 5.52, "neighbours": 2, "spins": "opposed", "J_meV": -2.47}]}, "ground_state": {"method": "r²SCAN+U+rVV10", "program": "dft", "energy_above_hull_meV_per_atom": 160, "magnetic_order": "antiferromagnetic"}, "notes_on_the_results": {"notes": ["They are fitted to E = −Σ J e·e over pairs of unit vectors, so a positive J favours parallel spins. There are 8 couplings, out to 7.3 Å, which take in those of longer bonds. Of the couplings, 2 are too small to tell from none, and taken as none. The fit has no separate term for 3 bonds within that reach, the shortest at 5.57 Å, so their couplings are either missing or taken in by others. The fit misses the energies by 0.01 meV per spin, where those energies span 8.0 meV per spin.", "All of one atom's couplings add up to: Fe1 +8.31, Fe2 +8.26 meV. In such a sum each counts as positive where it favours this order. In the model, parallel spins lie 8.0 meV per spin above this order, with the structure held.", "In the model this order is stable against every small turn, so no spiral, canting or other order lies lower.", "In one direction its order has next to no stiffness, since its layers or chains are hardly coupled or since couplings cancel, and a lone layer or chain of such spins never quite orders. So the Monte Carlo's figure is only an estimate: the temperature at which the order spreads across the finite sample that was simulated, or across one of its layers. Whether and where the real crystal orders would depend on its anisotropy and on quantum fluctuations, which are left out.", "The magnons are from linear spin-wave theory without anisotropy. The long waves' speed in the slowest direction couldn't be settled.", "The remaining notes are on the crystal's structure and ground state.", "The crystal's relaxation moved far from the starting structure.", "Its volume ends 5% smaller than in the measured structure from which it began. The calculation leaves out thermal and zero-point expansion."]}, "run_times": {"this_property": ["r²SCAN+U+rVV10 single point, 14 runs (spin-polarised): from 22 s (52 atoms, 16 k-points) to 46 s (104 atoms, 8 k-points) on 16 vCPUs (AMD EPYC), summing to 7.4 min.", "UppASD, classical Heisenberg Monte Carlo temperature scan with the model's ground state and spin waves (4 spins and 12 couplings per cell, supercells of some thousands of spins): 40 s on 16 vCPUs (Intel Xeon).", "Together these used 2.2 vCPU-hours."]}}